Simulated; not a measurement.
{"material": "amorphous SiO₂/largely crystalline HfO₂ with an oxide layer of 75% Yb and 25% Mg", "family": "dipole layers between amorphous silica and largely crystalline hafnia", "design": {"dopant": "Mg", "codopant": "Yb", "share": 75}, "added_cations_1e14_per_cm2": {"Mg": 1.81, "Yb": 5.44}, "method": "Learned potentials made this structure. NEP89 quenched the two films, and PET-MAD relaxed them, and then, with every mass set to 25 u, melted the middle of the stack at 5000 K, held it at 3200 K for 4.5 ps, cooled it to 1400 K in 9 ps and then to 100 K, and relaxed it. r²SCAN in VASP at 420 eV (PAW, Γ point, dipole correction) then relaxed it for up to 12 steps, towards 0.12 eV/Å. Atoms tagged 0 stayed where the potentials put them, and those tagged 2 moved as one body. A threshold shift is the vacuum step of a blank, which is the same stack with a layer of HfO₂, less this stack's. The learned potential is poor for open 4f shells, so it melted Lu in place of Yb, and only the DFT relaxation tells the two apart. There Yb is trivalent, with its 4f electrons held in the core, so their levels are left out of the gap. Our DFT code has no PAW file of Eu, Gd or Yb with 4f in the core, so VASP calculated these cells. The undoped ones are our DFT code's.", "check_against_measurements": "This method missed its check: for six elements, differences between mean shifts were 0.32 V off, where 0.25 was allowed and predicting no change gives 0.44. That supports a large change's direction, and not its size. The other quantities are unchecked. No measured shift was compared for Yb.", "limits": "There is no silicon channel, gate metal or fixed charge, and the layer was put at the interface by hand. The potentials have no explicit long-range electrostatics. PET-MAD's energies favour large dipoles more than r²SCAN's do, so it probably exaggerates differences between layers. The slab's free faces can set its gap. The melt's height is fixed by an assumed volume for each oxide, which the added thickness mostly repeats.", "note": "This is one small glass. Its step scatters from glass to glass by 0.6 to 1.2 V, depending on the layer, so only the mean of many is a prediction. A state's shares are of its weight inside VASP's PAW spheres, and another division would give other shares.", "zero_of_the_shifts": "The blank only adds HfO₂ to HfO₂, which should shift nothing, yet its vacuum step lies 0.26 ± 0.05 V from that of the stack with no layer, for an unknown cause. So the zero of these shifts is unsure by about that much, and those from the blank were mostly more negative than the measured ones.", "threshold_shift_of_all_cells_V": {"mean": -0.277, "standard_error": 0.067, "cells": 126, "mean_from_the_stack_with_no_layer": -0.003}, "r2SCAN": {"vacuum_step_hafnia_less_silica_eV": -0.993, "slab_gap_eV": 4.461, "highest_filled_state_shares": {"O": 0.94, "Si": 0.01, "Hf": 0.01, "Yb": 0.04, "Mg": 0.0}, "lowest_empty_state_shares": {"O": 0.14, "Si": 0.0, "Hf": 0.85, "Yb": 0.0, "Mg": 0.0}, "threshold_shift_V": 0.219, "largest_force_left_eV_per_angstrom": 0.077, "dopants": {"Mg": {"effective_coordination_number": 3.37, "oxygen_bond_angstrom": 1.956, "share_of_its_oxygens_on_Si": 0.5, "share_of_its_oxygens_on_Hf": 0.5}, "Yb": {"effective_coordination_number": 5.47, "oxygen_bond_angstrom": 2.198, "share_of_its_oxygens_on_Si": 0.44, "share_of_its_oxygens_on_Hf": 0.63}}, "Si_O_Si_bridges": 41, "oxygens_on_one_Si": 14, "O_O_bonds": 0}, "structure_from_the_learned_potentials": {"cell_angstrom": [10.5, 10.5, 29.0], "elements": "O O O O O O Si O O O O Si O Si O O O O O O Si Si O O O Si O O Si Si O O Si O O O Si Si O O O Si O Si O Si O O O O O Si Si Si O O Si Si O Si O Si O Si O O O Si O O O Si O O O Hf O O O Hf Hf Hf O O O Hf Hf O O O O O O O O O O O Hf O O Hf O Hf O Hf O O Hf Hf O O Hf O O Hf Hf Hf O O O O O Hf Hf Hf O O O O O O Hf O O O Hf Hf O O Hf Hf O O O O O O Yb Yb O Mg O Yb Mg O Yb O O Yb Yb O O", "tags": "1000110101101101010001000110101111010011010010111001100011011011001000101211222212112122121222211111122121122121211221122221211112122112111222121111111111111111111", "positions_angstrom": [[10.436, 5.088, 12.58], [0.661, 9.747, 8.252], [6.392, 0.08, 5.987], [7.056, 6.276, 7.877], [9.199, 1.44, 11.938], [6.598, 4.46, 9.776], [3.548, 4.322, 8.499], [1.402, 7.605, 13.038], [1.014, 5.761, 5.629], [9.763, 8.714, 12.127], [6.703, 7.162, 12.649], [2.032, 4.522, 5.928], [4.19, 6.917, 11.881], [6.934, 9.066, 9.976], [0.21, 8.219, 6.134], [8.642, 2.134, 9.537], [8.786, 9.761, 6.977], [3.638, 5.384, 9.721], [6.623, 9.384, 8.402], [3.448, 2.837, 9.146], [7.683, 5.137, 8.808], [5.408, 7.973, 12.194], [4.848, 4.446, 7.53], [6.923, 8.059, 6.052], [3.56, 4.6, 5.276], [10.454, 5.902, 9.542], [4.987, 4.356, 11.78], [0.083, 6.417, 8.041], [1.563, 10.207, 9.539], [8.781, 2.547, 8.002], [7.93, 7.873, 10.214], [2.498, 4.96, 12.09], [0.795, 8.171, 11.693], [1.702, 9.102, 10.714], [0.452, 0.403, 5.874], [1.082, 2.815, 11.974], [10.4, 6.648, 6.43], [6.131, 1.59, 6.555], [0.79, 4.602, 10.041], [8.939, 8.846, 17.598], [1.228, 3.154, 5.479], [1.035, 4.386, 11.658], [7.602, 1.926, 7.114], [0.953, 1.858, 6.44], [0.282, 7.028, 10.632], [5.069, 4.354, 5.923], [8.882, 5.571, 9.853], [5.552, 8.829, 10.81], [6.731, 2.352, 11.36], [2.431, 1.623, 7.05], [10.278, 2.245, 7.494], [0.38, 1.409, 11.771], [7.967, 1.46, 10.831], [3.51, 1.493, 8.242], [5.62, 2.829, 5.603], [5.017, 1.381, 7.708], [6.219, 9.542, 14.545], [6.493, 3.968, 11.338], [8.871, 6.285, 5.944], [3.859, 5.442, 11.341], [0.756, 0.914, 10.278], [7.275, 6.494, 6.285], [7.608, 4.646, 12.265], [2.206, 1.182, 16.159], [2.263, 4.556, 7.54], [8.531, 4.134, 7.87], [7.559, 10.458, 10.587], [10.399, 9.663, 6.807], [6.222, 5.468, 5.531], [3.064, 0.186, 9.051], [7.4, 0.04, 13.84], [7.186, 9.444, 6.866], [5.332, 4.201, 18.592], [4.03, 10.225, 23.711], [0.502, 6.572, 19.994], [9.249, 2.499, 19.581], [9.266, 2.578, 21.71], [7.526, 7.785, 23.666], [7.532, 10.227, 23.714], [5.777, 3.826, 23.294], [3.881, 5.542, 18.004], [7.529, 1.167, 22.189], [0.428, 4.527, 16.024], [3.986, 6.68, 20.07], [4.027, 2.532, 23.661], [9.377, 10.098, 13.474], [4.032, 6.412, 22.188], [9.279, 0.048, 21.9], [2.518, 10.07, 16.321], [4.026, 4.975, 23.719], [0.565, 1.607, 20.044], [2.272, 2.572, 21.709], [0.532, 4.972, 23.724], [9.274, 7.826, 21.708], [5.781, 0.049, 21.897], [5.615, 6.692, 18.06], [3.642, 5.079, 16.184], [4.038, 1.744, 20.043], [0.6, 5.619, 17.844], [7.571, 1.318, 20.079], [9.133, 6.33, 18.125], [5.782, 9.077, 23.286], [5.775, 2.575, 21.706], [5.688, 8.086, 19.549], [7.527, 4.976, 23.723], [7.156, 5.414, 18.361], [7.677, 3.78, 19.421], [0.522, 2.53, 23.664], [9.276, 3.826, 23.298], [5.906, 2.549, 19.549], [5.781, 5.296, 21.904], [5.876, 3.385, 14.573], [7.529, 6.415, 22.194], [9.031, 1.534, 17.819], [8.474, 2.768, 15.166], [2.283, 9.074, 23.286], [0.533, 6.409, 22.191], [9.947, 2.777, 16.447], [3.827, 9.213, 19.309], [2.288, 7.821, 21.702], [7.522, 2.533, 23.666], [4.036, 7.782, 23.659], [9.28, 5.3, 21.911], [2.274, 7.991, 19.64], [4.029, 1.163, 22.186], [9.263, 7.906, 19.505], [9.706, 9.17, 15.107], [5.918, 1.408, 17.974], [2.287, 6.902, 17.947], [0.537, 7.78, 23.658], [3.011, 2.056, 15.147], [2.28, 5.294, 21.901], [9.28, 9.078, 23.291], [7.425, 6.587, 20.017], [0.591, 8.993, 19.031], [0.53, 10.221, 23.717], [8.568, 7.402, 16.032], [2.273, 2.532, 19.484], [7.517, 5.592, 16.363], [2.277, 0.046, 21.898], [0.528, 1.162, 22.191], [2.278, 3.825, 23.294], [2.292, 4.391, 18.786], [5.782, 7.824, 21.702], [7.613, 9.062, 19.883], [0.644, 0.438, 13.019], [0.573, 1.195, 16.022], [2.592, 1.639, 17.726], [0.623, 6.134, 14.36], [7.587, 10.437, 18.274], [5.137, 9.013, 13.44], [6.69, 1.69, 14.891], [5.57, 0.146, 15.545], [8.55, 6.683, 11.883], [4.078, 3.6, 15.083], [0.274, 7.136, 16.329], [0.527, 9.262, 16.819], [10.256, 3.743, 18.345], [5.963, 9.194, 17.918], [4.411, 10.457, 17.477], [7.537, 4.598, 14.444], [6.992, 8.361, 15.325], [9.016, 6.461, 14.27]]}, "structure_after_r2SCAN": {"cell_angstrom": [10.5, 10.5, 29.0], "elements": "O O O O O O Si O O O O Si O Si O O O O O O Si Si O O O Si O O Si Si O O Si O O O Si Si O O O Si O Si O Si O O O O O Si Si Si O O Si Si O Si O Si O Si O O O Si O O O Si O O O Hf O O O Hf Hf Hf O O O Hf Hf O O O O O O O O O O O Hf O O Hf O Hf O Hf O O Hf Hf O O Hf O O Hf Hf Hf O O O O O Hf Hf Hf O O O O O O Hf O O O Hf Hf O O Hf Hf O O O O O O Yb Yb O Mg O Yb Mg O Yb O O Yb Yb O O", "tags": "1000110101101101010001000110101111010011010010111001100011011011001000101211222212112122121222211111122121122121211221122221211112122112111222121111111111111111111", "positions_angstrom": [[10.416, 5.25, 12.562], [0.661, 9.747, 8.252], [6.392, 0.08, 5.987], [7.056, 6.276, 7.877], [9.157, 1.488, 11.876], [6.581, 4.437, 9.729], [3.548, 4.322, 8.499], [1.408, 7.705, 13.006], [1.014, 5.761, 5.629], [9.715, 8.744, 12.073], [6.61, 7.086, 12.701], [2.032, 4.522, 5.928], [4.123, 6.925, 11.902], [6.91, 9.047, 9.969], [0.21, 8.219, 6.134], [8.595, 2.1, 9.516], [8.786, 9.761, 6.977], [3.603, 5.407, 9.705], [6.623, 9.384, 8.402], [3.448, 2.837, 9.146], [7.683, 5.137, 8.808], [5.354, 7.964, 12.194], [4.848, 4.446, 7.53], [6.923, 8.059, 6.052], [3.56, 4.6, 5.276], [10.449, 5.928, 9.546], [4.964, 4.383, 11.715], [0.083, 6.417, 8.041], [1.553, 10.246, 9.529], [8.781, 2.547, 8.002], [7.912, 7.863, 10.223], [2.491, 4.944, 12.111], [0.76, 8.232, 11.67], [1.678, 9.158, 10.708], [0.452, 0.403, 5.874], [0.956, 2.892, 12.017], [10.4, 6.648, 6.43], [6.131, 1.59, 6.555], [0.792, 4.644, 10.061], [8.723, 9.251, 17.412], [1.228, 3.154, 5.479], [0.995, 4.457, 11.688], [7.602, 1.926, 7.114], [0.953, 1.858, 6.44], [0.272, 7.086, 10.598], [5.069, 4.354, 5.923], [8.878, 5.574, 9.854], [5.531, 8.75, 10.773], [6.664, 2.352, 11.335], [2.431, 1.623, 7.05], [10.278, 2.245, 7.494], [0.349, 1.464, 11.733], [7.898, 1.46, 10.806], [3.51, 1.493, 8.242], [5.62, 2.829, 5.603], [5.017, 1.381, 7.708], [6.096, 9.822, 14.396], [6.464, 3.974, 11.291], [8.871, 6.285, 5.944], [3.819, 5.459, 11.326], [0.771, 0.991, 10.244], [7.275, 6.494, 6.285], [7.588, 4.663, 12.194], [1.887, 1.593, 15.93], [2.263, 4.556, 7.54], [8.531, 4.134, 7.87], [7.51, 10.437, 10.627], [10.399, 9.663, 6.807], [6.222, 5.468, 5.531], [3.064, 0.186, 9.051], [7.278, 0.288, 13.668], [7.186, 9.444, 6.866], [5.047, 4.629, 18.349], [3.757, 10.711, 23.471], [0.246, 6.99, 19.776], [8.959, 2.916, 19.376], [8.993, 3.064, 21.469], [7.253, 8.271, 23.425], [7.259, 10.714, 23.473], [5.504, 4.312, 23.053], [3.616, 5.97, 17.729], [7.256, 1.654, 21.948], [0.265, 4.842, 15.963], [3.73, 7.142, 19.855], [3.755, 3.018, 23.42], [9.239, 10.21, 13.288], [3.759, 6.898, 21.947], [9.006, 0.534, 21.659], [2.252, 10.495, 16.115], [3.754, 5.462, 23.479], [0.29, 2.055, 19.837], [1.999, 3.058, 21.468], [0.259, 5.458, 23.483], [9.001, 8.312, 21.468], [5.508, 0.535, 21.656], [5.332, 7.115, 17.836], [3.313, 5.503, 15.91], [3.759, 2.188, 19.798], [0.356, 6.003, 17.766], [7.275, 1.746, 19.851], [8.857, 6.739, 17.957], [5.509, 9.563, 23.045], [5.502, 3.062, 21.465], [5.421, 8.519, 19.311], [7.254, 5.463, 23.483], [6.863, 5.832, 18.188], [7.38, 4.188, 19.202], [0.249, 3.016, 23.424], [9.003, 4.313, 23.058], [5.626, 2.977, 19.3], [5.508, 5.782, 21.663], [5.581, 3.708, 14.446], [7.256, 6.902, 21.953], [8.78, 1.934, 17.635], [8.177, 3.218, 15.044], [2.01, 9.56, 23.046], [0.26, 6.896, 21.951], [9.661, 3.177, 16.28], [3.558, 9.662, 19.058], [2.015, 8.307, 21.461], [7.249, 3.02, 23.426], [3.763, 8.269, 23.419], [9.008, 5.786, 21.671], [2.052, 8.432, 19.421], [3.756, 1.649, 21.946], [8.995, 8.343, 19.289], [9.54, 9.404, 14.965], [5.665, 1.842, 17.725], [2.056, 7.323, 17.756], [0.265, 8.266, 23.418], [2.691, 2.44, 14.892], [2.008, 5.78, 21.661], [9.007, 9.565, 23.051], [7.139, 7.032, 19.802], [0.344, 9.399, 18.855], [0.257, 10.707, 23.476], [8.43, 7.696, 15.905], [1.992, 2.96, 19.256], [7.267, 5.965, 16.224], [2.004, 0.532, 21.657], [0.255, 1.648, 21.95], [2.005, 4.312, 23.053], [2.048, 4.825, 18.583], [5.509, 8.311, 21.461], [7.351, 9.492, 19.651], [0.566, 0.45, 12.953], [0.253, 1.583, 15.798], [2.262, 2.094, 17.488], [0.536, 6.336, 14.364], [7.329, 10.849, 18.042], [5.081, 9.12, 13.325], [6.495, 2.039, 14.653], [5.383, 0.469, 15.304], [8.542, 6.692, 11.874], [3.767, 3.974, 14.853], [0.074, 7.458, 16.232], [0.326, 9.606, 16.653], [9.961, 4.173, 18.207], [5.688, 9.63, 17.7], [4.16, 10.901, 17.22], [7.134, 5.037, 14.308], [6.869, 8.682, 15.226], [8.912, 6.686, 14.187]]}, "run_times": ["melt and quench of 2 cells with the learned potential PET-MAD, 64 runs (163 atoms): 2,110 to 5,695 s each on 4 vCPUs (AMD EPYC, Intel Xeon).", "r²SCAN relaxation in VASP, 128 runs (163 atoms): 940 to 15,876 s each on 16 vCPUs (AMD EPYC, Intel Xeon).", "HSE06 single point in VASP, 4 runs (163 atoms): 1,570 to 2,206 s each on 16 vCPUs (AMD EPYC)."]}